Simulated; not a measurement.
{"formula": "Rb2KFeF6", "space_group": "Fm-3m", "property": "band gap", "method": {"name": "HSE06, without phonons or spin–orbit coupling", "program": "dft", "known_error": "In our tests on 44 magnetic insulators of 3d metals, HSE06 missed the measured gap, mostly an edge of absorption, by 0.7 eV on average, and was usually too wide."}, "notes": ["The least direct gap is taken within one spin.", "Excitations within a partly filled d shell can absorb light far below this gap.", "The remaining notes are on the crystal's structure and ground state.", "r²SCAN+U can choose the wrong magnetic order, or give one to a crystal that really has none."], "caution": "The crystal's structure or ground state is in some doubt; see the notes after the results.", "values": {"band_gap_eV": 5.3, "gap_type": "between opposite spins", "valence_top_at": "L", "conduction_bottom_at": "X", "least_direct_gap_eV": 6.45, "least_direct_gap_at": "X", "sizes_of_the_largest_moments_within_atomic_spheres_μB": {"Fe": 4.12}}, "structure": {"cell": {"a": 8.872}, "sites": [["Rb", "8c", 0.25, 0.25, 0.25], ["K", "4a", 0, 0, 0], ["Fe", "4b", 0.5, 0.5, 0.5], ["F", "24e", 0.2814, 0, 0]], "relaxed_in": "r²SCAN+U (U = 2.5 eV on Fe)", "starting_structure": "a measured one from the Crystallography Open Database"}, "ground_state": {"method": "r²SCAN+U", "program": "dft", "energy_above_hull_meV_per_atom": 0, "band_gap_eV": 3.96, "magnetic_order": "ferromagnetic", "kind_of_order_is_decided_in_this_method": false}, "notes_on_the_results": {"notes": ["The valence top is in the majority spin, and the conduction bottom in the other.", "The remaining notes are on the crystal's structure and ground state.", "The magnetic order is undecided, since the lowest states are too close to rank with confidence.", "The gap depends on the order: in r²SCAN+U and on the same k-points, another state, with opposed spins and no net moment, has a gap that is 0.12 eV wider."]}, "run_times": {"this_property": ["HSE06 single point with band energies (10 atoms, 3×3×3 k-mesh, bands at 3 k-points, spin-polarised): 19 s on 16 vCPUs (AMD EPYC)."]}}